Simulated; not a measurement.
{"formula": "Y3SbO3", "space_group": "C2/m", "property": "spin–orbit splittings at the band edges", "method": {"name": "r²SCAN with spin–orbit coupling", "program": "dft", "known_error": "In our tests on 11 semiconductors with no atom heavier than tellurium, r²SCAN's split-off energies were typically 5% under the measured ones (in Carrier and Wei, arXiv:cond-mat/0403409), while its gaps are usually too narrow, and its spin splittings have had only one test against measurement (Sakano et al., arXiv:1205.3005)."}, "notes": ["The bands, and so the gap, were made self-consistent with spin–orbit coupling, with no atom moved.", "The crystal has an inversion, which with time reversal keeps every level twofold, so no band's spins are split.", "Coordinates of k are in the reciprocal axes of the conventional cell."], "values": {"r²SCAN_gap_without_the_coupling_eV": 0.7, "r²SCAN_gap_with_the_coupling_eV": 0.7, "valence_top_at": "near k = (0.17, 0, 0.33)", "conduction_bottom_at": "near k = (1, 0.33, 0)", "valence_spin_splitting_meV": 0, "valence_spin_splitting_coefficient_α_eV_Å": 0, "conduction_spin_splitting_meV": 0, "conduction_spin_splitting_coefficient_α_eV_Å": 0}, "structure": {"cell": {"a": 13.067, "b": 3.856, "c": 11.702, "beta": 118.43}, "sites": [["Y", "4i", 0.1204, 0, 0.4419], ["Y", "4i", 0.1285, 0, 0.9009], ["Y", "4i", 0.3431, 0, 0.793], ["Sb", "4i", 0.3813, 0, 0.3189], ["O", "4i", 0.0629, 0, 0.1924], ["O", "4i", 0.3108, 0, 0.5913], ["O", "4i", 0.3363, 0, 0.9851]], "relaxed_in": "r²SCAN", "starting_structure": "a guess, made by putting other elements into another crystal's structure, and relaxing or resizing it with learned potentials"}, "ground_state": {"method": "r²SCAN", "program": "dft", "energy_above_hull_meV_per_atom": 39, "magnetic_order": "none"}, "notes_on_the_results": {"notes": ["Without the coupling, neither edge is a threefold level that lies clear of the other bands, so no split-off energy is given.", "The remaining notes are on the crystal's structure and ground state.", "At its size, the gap in r²SCAN is typically 20 to 40% too narrow, by our tests, and can be under half the real one."]}, "run_times": {"this_property": ["r²SCAN+SOC single point with band energies (14 atoms, 81 k-points, with a search for the band edges over many further k-points): 19 s on 16 vCPUs (AMD EPYC)."]}}